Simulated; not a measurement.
{"formula": "InPuO4", "space_group": "Cmmm", "property": "refractive index and optical absorption", "method": {"name": "r²SCAN by independent particles, moved to HSE06's gap, without excitons, local fields, phonons or spin–orbit coupling", "program": "dft", "known_error": "We have no test on magnets, and in our tests on 54 other crystals with direct gaps over 1.2 eV, it missed the refractive index measured below the gap by 3% on average."}, "notes": ["Spin–orbit coupling, which is left out, splits a partly filled f shell, and may change the gap and this spectrum markedly.", "The onsets share the error of HSE06's gap. We have no test on such magnets, and in our tests on four magnetic dioxides of actinides HSE06 missed the measured gap by 0.3 eV on average.", "The remaining notes are on the crystal's structure and ground state.", "A partly filled 5f shell has several states in r²SCAN, and a calculation can end in one that is up to 0.1 eV per atom above the lowest, with another gap and another ranking of the magnetic orders.", "r²SCAN puts the filled 5f levels of plutonium too high and the empty ones too low, so the real gap may be much wider than r²SCAN's, as it was by 1.5 to 2 eV in our tests of three dioxides.", "r²SCAN can choose the wrong magnetic order, or give one to a crystal that really has none."], "caution": "Some of these results are doubtful; see the notes after them.", "values": {"refractive_index_at_long_wavelengths": 2.21, "electronic_permittivity": 4.9, "refractive_index_at_589_nm": 2.34, "refractive_index_at_589_nm_by_polarisation": {"along a": 2.39, "along b": 2.07, "along c": 2.53}, "birefringence_at_long_wavelengths": 0.344, "birefringence_at_589_nm": 0.468, "abbe_number": null, "onset_of_direct_absorption_at_1_per_μm_eV": 2.56, "onset_above_band_gap_eV": 0.23, "onset_of_direct_absorption_at_10_per_μm_eV": 3.2, "direct_absorption_at_589_nm_per_μm": 0, "efficiency_of_an_ideal_solar_cell_0.5_μm_thick_by_direct_absorption_percent": 9.9}, "structure": {"cell": {"a": 6.836, "b": 6.915, "c": 3.472}, "sites": [["In", "2a", 0, 0, 0], ["Pu", "2c", 0.5, 0, 0.5], ["O", "4h", 0.1978, 0, 0.5], ["O", "4i", 0, 0.3094, 0]], "relaxed_in": "r²SCAN", "starting_structure": "a calculated one from the Alexandria database"}, "ground_state": {"method": "r²SCAN", "program": "dft", "energy_above_hull_meV_per_atom": 60, "magnetic_order": "antiferromagnetic"}, "notes_on_the_results": {"notes": ["Every transition is moved up by 1.64 eV, which makes the least direct gap 2.52 eV, as in HSE06. The band gap in HSE06 is 2.33 eV, and without phonons nothing is absorbed between the two.", "The transition across r²SCAN's least direct gap is forbidden or nearly so: its Kane energy 2|p|²/m is under 0.01 eV. No transition at that point up to 3.0 eV higher has a mean Kane energy of 1 eV.", "Some polarisation reaches 1 per μm at 2.53 eV, and at 3.34 eV all of them do, a spread of 0.81 eV. By axis, it is first reached at 2.55 eV along a, 2.54 eV along b and 2.77 eV along c.", "Up to 10 eV, the mean ε₂, smoothed by 0.1 eV, has peaks of 4.2 at 3.3 eV and 5.4 at 6.2 eV.", "The mean index rises by 0.1987 from 656 to 486 nm, for an Abbe number of 6.7, which doesn't count, since the crystal absorbs at or near those wavelengths.", "Sunlight (AM1.5G) offers 8.5 mA/cm² above the band gap of 2.33 eV, of which a film 500 nm thick on a mirror, with no reflection at its front, absorbs 5.3 by direct transitions. With only the radiative loss of a perfect absorber with that gap, a film's efficiency would be 9.9%. That is as uncertain as the absorption near the edge.", "The shift exceeds the gap that it corrects, so the strength of the absorption near the edge is uncertain. Where that absorption is strong, the index is uncertain too, even at long wavelengths. In a magnet one shift for all transitions is crude, and those within an ion's own shell, which colour many such crystals, are missing. Its magnetic order, with its orbitals, has less symmetry than the given structure, and so adds to any difference between polarisations. Domains, or warmth, would average that part out. With Pu, spin–orbit coupling could lower the edge by anything from almost nothing to about 1.2 eV, and no value from this spectrum is corrected for that. If p, d or f levels of Pu form a band edge, spin–orbit coupling mixes them, which can brighten a weak or forbidden transition, though not one that parity forbids, and can shrink the spread between polarisations. r²SCAN misplaces the f levels of Pu, so the transitions from or to them are unreliable.", "The order of its spins splits polarisations that the given structure makes alike, so the spread of the onsets is unsure, and the birefringence may owe something to that order.", "The remaining notes are on the crystal's structure and ground state.", "The ground state's moments on plutonium are the spins alone, without the orbital moments that spin–orbit coupling brings. The real moments on plutonium, and their order, may be quite different, or they may vanish.", "In its magnetic order, a distortion strains the crystal by up to 0.9% and shifts atoms by up to 0.02 Å, which is averaged out in the structure that is given."]}, "run_times": {"this_property": ["HSE06 single point with band energies, 2 runs (12 atoms, 50 k-points, bands at 8 k-points, spin-polarised): 7.8 to 8.2 min each on 16 vCPUs (Intel Xeon).", "PBEsol+U single point, 3 runs (12 atoms, 18 k-points, spin-polarised): 10 to 46 s each on 4 vCPUs (Intel Xeon), summing to 74 s.", "PBEsol+U search for the lowest filling of the orbitals (12 atoms, 18 k-points, spin-polarised, light settings): 2.5 min on 4 vCPUs (Intel Xeon).", "r²SCAN single point with independent-particle optics, 2 runs (12 atoms, 224 k-points, spin-polarised): 36 s (1 k-point for the optics, 40 empty bands) and 5.0 min (60 empty bands, k·p interpolation between the k-points) on 16 vCPUs (Intel Xeon).", "Together these used 6.0 vCPU-hours."]}}